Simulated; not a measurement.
{"formula": "Mn3(PO4)2", "space_group": "P2_1/c", "property": "Bader charges", "method": {"name": "r²SCAN+U (U = 1.7 eV on Mn), with Bader's analysis of the density", "program": "our DFT code", "known_error": "In our tests on over 100 crystals, our DFT code's and VASP's mean charges of an element differed by 0.01 e in the median, and by about 0.3 e at most, in perchlorates, where our DFT code's match a calculation with all the electrons."}, "notes": ["A Bader charge is not an oxidation state: in a salt it's usually smaller, and in an alloy it also counts how the atoms share the space.", "Our own script averages the atoms' charges, and gives any maximum of the density on a bond between two like atoms of a non-metal or metalloid to those atoms.", "The remaining notes are on the crystal's structure and ground state.", "In our tests on oxides of divalent Mn or Ni, the gap in r²SCAN with a U was mostly too narrow, by up to 1.8 eV.", "r²SCAN+U can choose the wrong magnetic order, or give one to a crystal that really has none."], "caution": "The crystal's structure or ground state is in some doubt; see the notes after the results.", "structure": {"cell": {"a": 8.793, "b": 11.509, "c": 6.261, "beta": 98.9}, "sites": [["Mn", "4e", 0.0581, 0.115, 0.1514], ["Mn", "4e", 0.2744, 0.0747, 0.6686], ["Mn", "4e", 0.3656, 0.6944, 0.6261], ["P", "4e", 0.0875, 0.6393, 0.888], ["P", "4e", 0.3929, 0.086, 0.1922], ["O", "4e", 0.0646, 0.205, 0.604], ["O", "4e", 0.0722, 0.5678, 0.6765], ["O", "4e", 0.1251, 0.567, 0.0952], ["O", "4e", 0.2186, 0.7272, 0.8745], ["O", "4e", 0.2711, 0.0819, 0.9874], ["O", "4e", 0.2992, 0.1243, 0.3678], ["O", "4e", 0.4677, 0.5348, 0.7413], ["O", "4e", 0.4819, 0.6766, 0.3321]], "relaxed_in": "r²SCAN+U (U = 1.7 eV on Mn)", "starting_structure": "a calculated one from the Materials Project"}, "values": {"mean_charges_e": {"Mn": 1.59, "P": 3.87, "O": -1.57}, "mean_basin_volumes_Å3": {"Mn": 11.3, "P": 2.7, "O": 14.6}}, "ground_state": {"method": "r²SCAN+U", "program": "our DFT code", "energy_above_hull_meV_per_atom": 0, "magnetic_order": "ferrimagnetic", "kind_of_order_is_decided_in_this_method": false}, "notes_on_the_results": {"notes": ["The remaining notes are on the crystal's structure and ground state.", "The magnetic order is undecided, since the lowest states are too close to rank with confidence.", "The gap depends on the order: in r²SCAN+U and on the same k-points, another state, with opposed spins and no net moment, has a gap that is 0.22 eV wider."]}, "run_times": {"this_property": ["Our DFT code, r²SCAN+U single point with Bader charges (52 atoms, 72 k-points, spin-polarised): 2.2 min on 16 vCPUs (AMD EPYC)."]}}